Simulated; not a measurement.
{"formula": "CaY4Sb5", "space_group": "Immm", "property": "optical response and colour of a metal", "method": {"name": "r²SCAN+rVV10", "program": "dft", "known_error": "In our tests on 21 metals, its reflectance near 633 nm missed the measured one by 4 percentage points in the median, but by 19 to 28 in copper, TiN and AuAl₂, and in an earlier test by 38 in VN."}, "notes": ["The spectrum is that of independent particles, without local fields or spin–orbit coupling. The free electrons' damping isn't calculated, but taken as 0.1 eV. The transitions between bands are smeared by 0.1 eV, and their lifetimes, which would smooth peaks and dips, are left out.", "A reflectance is a flat surface's at normal incidence, and the colour is that of its mirror reflection in daylight. They and ε are means over polarisations. The film is free-standing and has that mean ε, and the sunlight is AM1.5G. The sphere is far smaller than the wavelength, and a value for a range is a mean over photon energy. The dip is the lowest clear local minimum from 390 to 750 nm, and its place is only rough.", "The lowest plasmon is taken as the first energy at which ε₁ rises through zero with an ε₂ under 2, or under 5 if that zero is sharp. The strongest peak of energy loss can lie far higher. Over 8 eV ε₁ often grazes zero, so the plasmon can be many eV wide, and another zero could have counted. Its energy hasn't been tested against measurement."], "values": {"unscreened_plasma_energy_of_free_electrons_eV": 2.56, "least_unscreened_plasma_energy_over_polarisations_eV": 2.04, "polarisation_of_plasmon_and_onset": "along a", "lowest_plasmon_eV": 14.71, "interband_onset_eV": null, "reflectance_percent": {"450 nm": 32, "550 nm": 31, "633 nm": 33, "650 nm": 34}, "permittivity_at_633_nm": {"ε1": 4.1, "ε2": 8.2}, "dip_in_reflectance": {"wavelength_nm": 490, "reflectance_percent": 30}, "interband_ε2": {"0.5 eV": 20, "0.75 eV": 14, "1 eV": 13, "1.25 eV": 14, "1.5 eV": 11, "2 eV": 7.8, "3 eV": 9.9, "5 eV": 9.0}, "colour_CIELAB": {"L*": 62, "a*": 3, "b*": -2, "C*": 4}, "sunlight_absorbed_by_an_opaque_piece_percent": 62, "daylight_through_a_10_nm_film_percent": 48, "width_of_hyperbolic_range_eV": 0.0, "absorption_of_a_small_sphere_in_water_um2_per_um3": {"400 to 700 nm": 14, "700 to 1350 nm": 8.4}, "mean_interband_ε2_from_800_to_2500_nm": 14}, "structure": {"cell": {"a": 4.388, "b": 6.206, "c": 22.042}, "sites": [["Ca", "2a", 0, 0, 0], ["Y", "4i", 0, 0, 0.2005], ["Y", "4i", 0, 0, 0.4014], ["Sb", "2d", 0.5, 0, 0.5], ["Sb", "4j", 0.5, 0, 0.1039], ["Sb", "4j", 0.5, 0, 0.3006]], "relaxed_in": "r²SCAN+rVV10", "starting_structure": "a calculated one from the Alexandria database"}, "ground_state": {"method": "r²SCAN+rVV10", "program": "dft", "energy_above_hull_meV_per_atom": 34, "magnetic_order": "none"}, "notes_on_the_results": {"notes": ["The free electrons' plasma energy is 2.56 eV (2.8 along a, 2.8 along b and 2.0 along c). The plasmon is given for light polarised along a, where the crystal conducts best. That polarisation's ε₁ first rises through zero at 0.80 eV, but with an ε₂ of 13 that is too damped to count as a plasmon. The lowest zero that is sharp, or has little loss, is the plasmon at 14.71 eV.", "Up to 8 eV, the mean ε₂ of the transitions between bands has a local peak of 10 at 3.8 eV. For light polarised along a, the ε₂ of the transitions between bands is already over 1 at 0.3 eV, the lowest energy that is looked at, so no onset is given. A clear window, in which it stays under 1 just above the plasmon, is looked for only where the plasmon lies under 5 eV.", "At 633 nm, depending on the polarisation, it reflects 31% along a, 36% along b and 32% along c, a contrast of 5 points.", "The absorption of a small sphere of it in water has no strong, clear peak between 0.5 and 5 eV, but rises to 53 μm² per μm³ by 5 eV. The sphere's plasmon needs ε₁ near −3.5 and a small ε₂.", "From 5.53 eV to 5.72 eV, ε₁ is negative for one polarisation and positive for another, and that is the widest of several such stretches. But to count as hyperbolic it has to be larger in size than ε₂ in both, and no such range is 0.05 eV wide. Within that stretch it comes nearest at 5.56 eV, where ε is −0.50 + 7.4i along a, 0.06 + 6.8i along b and −0.78 + 7.0i along c."]}, "run_times": {"this_property": ["r²SCAN+rVV10 single point with independent-particle optics (10 atoms, 240 k-points, 120-point k-mesh for the optics, 171 bands, k·p interpolation between the k-points): 40 s on 16 vCPUs (AMD EPYC)."]}}